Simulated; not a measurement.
{"material": "amorphous SiO₂/largely crystalline HfO₂ with an oxide layer of 75% Zr and 25% Pb", "family": "dipole layers between amorphous silica and largely crystalline hafnia", "design": {"dopant": "Zr", "codopant": "Pb", "share": 25}, "added_cations_1e14_per_cm2": {"Pb": 1.81, "Zr": 5.44}, "method": "Learned potentials made this structure. NEP89 quenched the two films, and PET-MAD relaxed them, and then, with every mass set to 25 u, melted the middle of the stack at 5000 K, held it at 3200 K for 4.5 ps, cooled it to 1400 K in 9 ps and then to 100 K, and relaxed it. r²SCAN at 500 eV (PAW, Γ point, dipole correction) then relaxed it for up to 12 steps, towards 0.12 eV/Å. Atoms tagged 0 stayed where the potentials put them, and those tagged 2 moved as one body. The undoped stacks' and crystalline oxides' values were calculated beforehand in the DFT code, with the same PAW files. A threshold shift is the vacuum step of a blank, which is the same stack with a layer of HfO₂, less this stack's.", "check_against_measurements": "This method missed its check: for six elements, differences between mean shifts were 0.32 V off, where 0.25 was allowed and predicting no change gives 0.44. That supports a large change's direction, and not its size. The other quantities are unchecked. No measured shift was compared for Pb. No measured shift was compared for Zr.", "limits": "There is no silicon channel, gate metal or fixed charge, and the layer was put at the interface by hand. The potentials have no explicit long-range electrostatics. PET-MAD's energies favour large dipoles more than r²SCAN's do, so it probably exaggerates differences between layers. The slab's free faces can set its gap. The melt's height is fixed by an assumed volume for each oxide, which the added thickness mostly repeats.", "note": "This is one small glass. Its step scatters from glass to glass by 0.6 to 1.2 V, depending on the layer, so only the mean of many is a prediction. A state's shares are as the DFT code divides it among the atoms, and another division would give other shares.", "zero_of_the_shifts": "The blank only adds HfO₂ to HfO₂, which should shift nothing, yet its vacuum step lies 0.26 ± 0.05 V from that of the stack with no layer, for an unknown cause. So the zero of these shifts is unsure by about that much, and those from the blank were mostly more negative than the measured ones. This layer's mean shift is negative from the blank and positive from the stack with no layer, so the calculation doesn't show which way it moves a threshold.", "threshold_shift_of_all_cells_V": {"mean": -0.246, "standard_error": 0.059, "cells": 128, "mean_from_the_stack_with_no_layer": 0.019}, "r2SCAN": {"vacuum_step_hafnia_less_silica_eV": -0.812, "slab_gap_eV": 3.789, "highest_filled_state_shares": {"O": 0.96, "Si": 0.0, "Hf": 0.04, "Zr": 0.0, "Pb": 0.0}, "lowest_empty_state_shares": {"O": 0.4, "Si": 0.01, "Hf": 0.11, "Zr": 0.08, "Pb": 0.41}, "threshold_shift_V": -0.865, "largest_force_left_eV_per_angstrom": 0.115, "dopants": {"Pb": {"effective_coordination_number": 2.95, "oxygen_bond_angstrom": 2.338, "share_of_its_oxygens_on_Si": 0.0, "share_of_its_oxygens_on_Hf": 1.0}, "Zr": {"effective_coordination_number": 5.09, "oxygen_bond_angstrom": 2.063, "share_of_its_oxygens_on_Si": 0.38, "share_of_its_oxygens_on_Hf": 0.66}}, "Si_O_Si_bridges": 44, "oxygens_on_one_Si": 10, "O_O_bonds": 0}, "structure_from_the_learned_potentials": {"cell_angstrom": [10.5, 10.5, 29.0], "elements": "O O O O Si O O Si Si Si O O Si O O O O Si Si O O O O O Si Si O Si O O O O O Si Si Si O Si Si Si Si O O O O O O Si O O O O O O O O O O Si Si Si O O Si O O Si O O O Si O O O Hf O O Hf O O O Hf O O Hf O Hf Hf O O O O Hf Hf Hf O O O Hf Hf O O O O O O O Hf Hf Hf Hf O O Hf Hf O O O O Hf O O Hf Hf O Hf O Hf O O O Hf O O O O O O Hf O O O O O O O Zr Pb O Zr O O Zr O O O Zr O O O O Pb Zr O Zr O", "tags": "0100101111100111011011101001101010000000011100100110101000010000011011102121121212222122211211122112222222111111122211111211211212121212222212111111111111111111111111", "positions_angstrom": [[6.782, 2.084, 7.352], [9.706, 8.157, 10.453], [2.41, 1.189, 8.149], [6.141, 0.869, 5.112], [0.856, 5.696, 12.092], [6.708, 7.78, 6.381], [5.266, 7.233, 12.058], [10.09, 2.066, 10.985], [9.937, 4.863, 9.573], [6.192, 8.523, 11.629], [3.381, 1.464, 16.063], [4.824, 8.987, 5.233], [7.979, 6.825, 6.799], [5.594, 1.738, 12.151], [5.059, 5.746, 9.933], [0.54, 3.01, 12.115], [10.348, 5.186, 8.034], [2.261, 0.595, 9.625], [8.469, 7.398, 9.725], [9.706, 1.882, 7.755], [1.193, 1.576, 10.418], [7.04, 9.301, 12.771], [8.674, 5.802, 9.96], [5.014, 4.557, 7.549], [5.114, 0.772, 10.914], [10.426, 5.354, 6.419], [1.465, 5.712, 5.967], [9.83, 3.324, 13.34], [2.026, 9.509, 9.291], [2.702, 5.34, 8.244], [9.61, 3.352, 10.035], [10.083, 3.88, 5.862], [9.124, 1.946, 12.481], [9.359, 0.531, 8.589], [7.016, 2.098, 5.739], [4.957, 0.007, 5.84], [5.346, 5.989, 5.291], [6.513, 0.741, 8.209], [1.21, 9.049, 7.872], [5.143, 7.518, 5.9], [9.977, 2.309, 6.208], [7.106, 7.992, 10.376], [10.236, 9.774, 12.52], [0.707, 5.31, 10.506], [9.336, 6.486, 5.923], [7.905, 10.429, 8.228], [3.533, 0.987, 10.573], [2.366, 6.455, 7.118], [0.948, 1.643, 5.873], [5.162, 9.682, 11.152], [6.044, 1.175, 9.675], [7.331, 5.355, 6.988], [0.921, 7.303, 12.283], [8.602, 1.874, 5.399], [3.592, 3.671, 9.802], [1.222, 7.476, 7.663], [6.362, 3.542, 5.339], [3.753, 7.246, 6.764], [2.174, 0.802, 6.553], [5.523, 5.697, 11.51], [5.979, 4.816, 6.269], [10.334, 9.829, 8.148], [5.356, 10.391, 7.438], [4.13, 4.898, 8.866], [1.809, 9.721, 6.525], [2.241, 5.029, 12.487], [4.871, 2.933, 13.026], [3.577, 0.885, 5.733], [9.334, 0.839, 10.171], [7.054, 5.449, 11.968], [10.118, 8.26, 12.03], [8.545, 7.534, 8.118], [7.622, 5.48, 22.061], [0.164, 4.497, 18.662], [2.37, 6.599, 22.358], [2.358, 6.773, 20.237], [2.431, 3.977, 19.941], [9.372, 1.347, 22.359], [0.092, 2.94, 14.722], [7.62, 8.006, 21.869], [9.364, 1.989, 20.1], [4.12, 4.015, 23.458], [4.112, 2.758, 21.875], [5.87, 7.971, 23.821], [2.37, 1.35, 22.359], [9.67, 5.341, 16.401], [5.872, 6.597, 22.353], [4.119, 9.264, 23.456], [2.373, 5.165, 23.888], [8.743, 2.716, 17.038], [7.376, 1.138, 14.618], [0.617, 8.005, 21.872], [7.812, 2.404, 18.985], [5.435, 7.186, 16.139], [9.516, 9.912, 17.283], [5.873, 5.163, 23.881], [0.618, 2.756, 21.877], [1.16, 6.929, 17.954], [7.324, 2.746, 15.539], [5.871, 1.348, 22.358], [9.371, 2.72, 23.829], [2.368, 7.972, 23.827], [5.87, 10.412, 23.884], [2.371, 10.414, 23.885], [4.12, 0.233, 22.066], [7.62, 2.755, 21.874], [5.628, 6.476, 20.223], [9.034, 6.13, 18.154], [5.886, 5.416, 18.559], [0.682, 2.889, 19.79], [4.197, 7.993, 19.788], [4.406, 3.918, 18.464], [9.643, 6.785, 20.032], [0.62, 9.261, 23.456], [7.621, 9.26, 23.454], [9.371, 10.41, 23.886], [6.008, 1.846, 19.905], [9.34, 8.068, 17.672], [4.124, 6.72, 18.135], [4.197, 3.229, 16.419], [7.028, 6.741, 17.621], [7.621, 0.231, 22.067], [3.992, 2.494, 19.818], [5.828, 0.147, 18.051], [9.37, 7.969, 23.824], [0.694, 8.067, 19.639], [5.535, 9.357, 19.45], [7.622, 4.014, 23.454], [5.622, 9.38, 16.538], [9.37, 5.163, 23.883], [3.977, 1.0, 18.462], [0.621, 4.012, 23.461], [2.221, 1.458, 20.202], [5.87, 2.723, 23.826], [6.7, 6.805, 14.696], [0.621, 0.229, 22.066], [0.623, 5.478, 22.068], [2.369, 2.722, 23.831], [9.373, 6.596, 22.354], [4.112, 8.008, 21.872], [9.169, 9.814, 15.327], [4.12, 5.482, 22.066], [7.861, 0.426, 18.142], [2.311, 4.234, 16.763], [8.304, 3.864, 14.081], [8.992, 7.556, 12.977], [0.18, 3.615, 16.604], [4.223, 10.215, 14.85], [6.019, 2.279, 17.079], [2.413, 5.428, 18.508], [3.673, 7.907, 15.466], [10.067, 5.051, 12.969], [8.045, 5.929, 13.576], [0.194, 9.959, 19.051], [0.838, 1.999, 17.938], [5.378, 3.124, 14.565], [2.015, 0.281, 18.144], [7.65, 4.458, 18.881], [4.813, 4.368, 12.208], [2.604, 9.132, 19.214], [3.328, 2.466, 13.02], [1.394, 7.718, 15.707], [8.552, 10.361, 13.562], [1.121, 9.823, 16.628], [2.496, 3.324, 11.443], [5.272, 5.126, 16.44]]}, "structure_after_r2SCAN": {"cell_angstrom": [10.5, 10.5, 29.0], "elements": "O O O O Si O O Si Si Si O O Si O O O O Si Si O O O O O Si Si O Si O O O O O Si Si Si O Si Si Si Si O O O O O O Si O O O O O O O O O O Si Si Si O O Si O O Si O O O Si O O O Hf O O Hf O O O Hf O O Hf O Hf Hf O O O O Hf Hf Hf O O O Hf Hf O O O O O O O Hf Hf Hf Hf O O Hf Hf O O O O Hf O O Hf Hf O Hf O Hf O O O Hf O O O O O O Hf O O O O O O O Zr Pb O Zr O O Zr O O O Zr O O O O Pb Zr O Zr O", "tags": "0100101111100111011011101001101010000000011100100110101000010000011011102121121212222122211211122112222222111111122211111211211212121212222212111111111111111111111111", "positions_angstrom": [[6.782, 2.084, 7.352], [9.791, 8.159, 10.41], [2.41, 1.189, 8.149], [6.141, 0.869, 5.112], [1.022, 5.673, 12.05], [6.708, 7.78, 6.381], [5.251, 7.02, 12.053], [10.177, 2.095, 10.932], [10.027, 4.889, 9.574], [6.152, 8.328, 11.646], [4.05, 0.999, 15.638], [4.824, 8.987, 5.233], [7.979, 6.825, 6.799], [5.661, 1.448, 12.174], [5.101, 5.681, 9.921], [0.744, 3.029, 12.055], [10.348, 5.186, 8.034], [2.295, 0.551, 9.611], [8.531, 7.378, 9.727], [9.706, 1.882, 7.755], [1.256, 1.491, 10.437], [6.808, 9.012, 12.956], [8.749, 5.797, 9.988], [5.014, 4.557, 7.549], [5.152, 0.593, 10.887], [10.426, 5.354, 6.419], [1.465, 5.712, 5.967], [10.008, 3.276, 13.263], [2.061, 9.471, 9.267], [2.702, 5.34, 8.244], [9.785, 3.363, 9.948], [10.083, 3.88, 5.862], [9.192, 2.174, 12.297], [9.359, 0.531, 8.589], [7.016, 2.098, 5.739], [4.957, 0.007, 5.84], [5.346, 5.989, 5.291], [6.513, 0.741, 8.209], [1.21, 9.049, 7.872], [5.143, 7.518, 5.9], [9.977, 2.309, 6.208], [7.182, 7.912, 10.453], [10.214, 9.673, 12.624], [0.784, 5.406, 10.468], [9.336, 6.486, 5.923], [7.905, 10.429, 8.228], [3.584, 0.891, 10.565], [2.366, 6.455, 7.118], [0.948, 1.643, 5.873], [5.192, 9.497, 11.057], [6.053, 1.124, 9.683], [7.331, 5.355, 6.988], [1.022, 7.289, 12.28], [8.602, 1.874, 5.399], [3.609, 3.632, 9.756], [1.222, 7.476, 7.663], [6.362, 3.542, 5.339], [3.753, 7.246, 6.764], [2.174, 0.802, 6.553], [5.573, 5.509, 11.48], [5.979, 4.816, 6.269], [10.334, 9.829, 8.148], [5.356, 10.391, 7.438], [4.13, 4.898, 8.866], [1.809, 9.721, 6.525], [2.433, 5.028, 12.395], [5.047, 2.703, 13.023], [3.577, 0.885, 5.733], [9.388, 0.855, 10.154], [7.114, 5.278, 11.889], [10.207, 8.2, 11.981], [8.545, 7.534, 8.118], [7.936, 4.898, 21.922], [0.514, 3.993, 18.57], [2.684, 6.017, 22.219], [2.683, 6.208, 20.101], [2.734, 3.426, 19.841], [9.686, 0.765, 22.22], [0.269, 2.723, 14.596], [7.934, 7.424, 21.73], [9.664, 1.448, 19.945], [4.434, 3.433, 23.319], [4.426, 2.176, 21.736], [6.184, 7.389, 23.682], [2.684, 0.768, 22.22], [10.042, 4.909, 16.382], [6.186, 6.015, 22.214], [4.433, 8.682, 23.317], [2.687, 4.583, 23.749], [9.076, 2.287, 16.973], [7.886, 0.801, 14.596], [0.931, 7.423, 21.733], [8.07, 1.88, 18.899], [5.607, 6.773, 16.109], [9.764, 9.367, 17.366], [6.187, 4.581, 23.742], [0.932, 2.174, 21.738], [1.573, 6.411, 17.824], [7.697, 2.444, 15.47], [6.185, 0.766, 22.219], [9.685, 2.138, 23.69], [2.682, 7.39, 23.688], [6.184, 9.83, 23.745], [2.685, 9.832, 23.746], [4.434, -0.349, 21.927], [7.934, 2.173, 21.735], [5.931, 5.979, 20.092], [9.317, 5.553, 18.135], [6.224, 4.926, 18.428], [0.972, 2.371, 19.673], [4.509, 7.486, 19.667], [4.712, 3.467, 18.382], [9.989, 6.125, 19.999], [0.934, 8.679, 23.318], [7.935, 8.678, 23.316], [9.685, 9.828, 23.747], [6.26, 1.305, 19.772], [9.788, 7.536, 17.908], [4.47, 6.251, 18.0], [4.554, 2.759, 16.292], [7.392, 6.256, 17.542], [7.935, -0.351, 21.928], [4.281, 1.986, 19.674], [6.039, -0.268, 17.747], [9.684, 7.387, 23.685], [0.954, 7.496, 19.516], [5.724, 8.898, 19.11], [7.936, 3.432, 23.315], [5.867, 8.946, 16.257], [9.684, 4.581, 23.744], [4.185, 0.629, 18.162], [0.935, 3.43, 23.322], [2.528, 0.906, 20.075], [6.183, 2.141, 23.687], [6.858, 6.536, 14.614], [0.935, -0.353, 21.927], [0.937, 4.896, 21.929], [2.683, 2.14, 23.692], [9.686, 6.014, 22.216], [4.426, 7.426, 21.733], [9.184, 8.952, 15.508], [4.434, 4.9, 21.928], [8.083, -0.063, 18.018], [2.653, 3.696, 16.651], [8.516, 3.785, 14.113], [9.012, 7.501, 12.871], [0.52, 3.156, 16.518], [4.432, 9.643, 14.481], [6.4, 1.883, 16.997], [2.773, 4.889, 18.418], [3.847, 7.349, 15.408], [10.255, 5.023, 12.967], [8.161, 5.735, 13.463], [0.479, 9.474, 19.092], [1.17, 1.508, 17.822], [5.754, 2.866, 14.463], [2.241, -0.268, 18.17], [7.96, 3.945, 18.813], [4.933, 4.113, 12.125], [2.867, 8.585, 19.149], [3.472, 2.371, 13.103], [1.588, 7.209, 15.657], [8.561, 9.61, 13.811], [1.276, 9.374, 16.61], [2.684, 3.223, 11.483], [5.647, 4.655, 16.353]]}, "run_times": ["melt and quench of 2 cells with the learned potential PET-MAD, 64 runs (166 atoms): 2,293 to 5,320 s each on 4 vCPUs (AMD EPYC, Intel Xeon).", "r²SCAN relaxation, 128 runs (166 atoms): 128 to 1,080 s each on 16 vCPUs (AMD EPYC, Intel Xeon).", "HSE06 single point, 4 runs (166 atoms): 468 to 737 s each on 16 vCPUs (AMD EPYC, Intel Xeon)."]}